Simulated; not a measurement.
{"formula": "MgV2O5", "space_group": "Cmcm", "property": "a calculation that gave no result", "of": {"calculation": "a search for hops in a learned potential", "settings": {"ion": "Mg", "by": "interstitial"}}, "method": {"name": "a search for hops in a learned potential, for the crystal as relaxed in r²SCAN+U (U = 1 eV on V)", "program": "UPET 0.3.1, and the DFT code"}, "notes": ["The remaining notes are on the crystal's structure and ground state.", "r²SCAN+U can choose the wrong magnetic order, or give one to a crystal that really has none.", "A U can give moments to a compound with one d electron that really has none, as it does the metal SrVO₃, and VO₂, whose ions really pair."], "structure": {"cell": {"a": 3.673, "b": 9.99, "c": 11.019}, "sites": [["Mg", "4c", 0, 0.1114, 0.25], ["V", "8f", 0, 0.1998, 0.5971], ["O", "4c", 0, 0.6982, 0.25], ["O", "8f", 0, 0.0408, 0.6273], ["O", "8f", 0, 0.2363, 0.078]], "relaxed_in": "r²SCAN+U (U = 1 eV on V)", "starting_structure": "a calculated one from the Materials Project"}, "ground_state": {"method": "r²SCAN+U", "program": "dft", "energy_above_hull_meV_per_atom": 20, "magnetic_order": "antiferromagnetic"}, "notes_on_the_results": {"notes": ["No barrier is given for interstitial Mg, since the search in the learned potential failed to reach the saddle of a hop that may decide the barrier. So DFT had no sound path to calculate. The search ran in the learned potential PET-OMat, in a supercell of 96 atoms that repeats every 10.5 Å, with the crystal's lattice held. The interstitial and its saddles were then relaxed again in a cell of 288 atoms (13.8 Å), whose energies are given. The potential has no notion of charge. The interstitial can rest in several forms. Form A is at (0.00, 0.50, 0.00), with 4 O at 1.93 to 2.08 Å, 1 more O at 2.69 Å and 6 V at 2.89 to 3.36 Å. Form B, which is 0.59 eV higher, is at (0.50, 0.03, 0.75), with 5 O at 2.03 to 2.10 Å, 1 more O at 2.97 Å and 4 V at 3.01 Å. Energies are counted from the interstitial's lowest form. The interstitial's lowest hops are one from form B to form B, in which 2 atoms move together, by 2.34 and 2.30 Å, with its saddle at 1.09 eV; one from form A to form B, of 2.74 Å, at 1.22 eV; one from form A to form B, in which 2 atoms move together, by 3.45 and 2.34 Å, at 1.27 eV; one from form A to form A, in which 2 atoms move together, by 3.50 and 3.45 Å, at 1.32 eV; one from form A to form B, of 4.57 Å, at 1.54 eV. Of 16 candidate hops, 14 were followed to a saddle. As the potential relaxes them, without DFT, the hops that it followed to a saddle cross the crystal along a at 1.09 eV, which is at best an upper limit. That figure doesn't count as a value. Halfway along, and roughly relaxed by the potential in the smaller cell, one hop whose saddle wasn't reached lies at 0.26 eV. The search broke down there, so that is no result. Its band had its highest image at 7.60 eV when given up, which is no result either. Every barrier, place, length and energy here, but the perfect crystal's, comes from structures that the learned potential relaxed and DFT didn't. Fixed settings of the search for hops, unless a run says otherwise: BFGS relaxes the defect's forms to 0.015 eV/Å or for 150 steps, whichever comes first. Each hop is first relaxed halfway along, in up to 5 of the roomiest ways past the atoms in between. Only hops that may bear on a barrier, and a few more, get a band, by one of those ways. Another way gets one only if its middle lies below that band's top, so a lower way can be missed. A band starts with 5 to 9 images between its ends, and has springs of 1 eV/Å² and the improved tangent. FIRE moves it to 0.3 eV/Å or for 25 steps, and then, with its top image climbing and looser limits for the others, to 0.04 eV/Å or for 80 steps. A band that passes a resting place is split there. A top image that hasn't settled is then moved on its own, by BFGS. A hop is given up if its ends relax to other places, if over 0.12 eV/Å is left on its top image, or if an atom jumps over 2.2 Å between images. In a larger cell BFGS relaxes each form and saddle to 0.01 eV/Å or for 110 steps, with a saddle kept from moving along its band. Any band still running 120 minutes into the search is stopped, and so is any relaxation at 180 minutes. Within one search, any second potential only recalculates the energies, with no atom moved, and its figures aren't given here."]}, "run_times": {"this_calculation": ["The learned potential PET-OMat, relaxations and nudged elastic bands for an interstitial's hops, then single points of the smaller cell in MACE-MPA-0 (97 atoms, at least 14 paths, minima and saddles relaxed again with 289 atoms): 79 min on 16 vCPUs (AMD EPYC)."]}}